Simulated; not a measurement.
{"formula": "Fe2Pt", "space_group": "Pnma", "property": "magnetic ground state among collinear orders", "method": {"name": "r²SCAN", "program": "dft", "known_error": "On metals of V to Ni other than oxides and halides in our tests, it told rightly whether a magnet has a net moment or is an antiferromagnet in 82 of 96, made strong magnets' net moments 14% too large on average, and gave moments to 13 of 22 that have no magnetic order. Its competing phases and elements may have used any of our builds. Put on one zero, their energies agreed within 0.13 meV per atom in nine of ten, but about one magnetic run in fifty ended in another state."}, "notes": ["The moments are spins alone, and a site's is that within a sphere whose radius is about 0.4 of its atom's shortest bond.", "A label such as Fe1 counts that element's sites, in the structure's order.", "The values with spin–orbit coupling rest on a further run, with no atom moved and the spins started along c. All the others leave it out.", "Moments that are too large can reverse the polarisation's sign, as they do in iron.", "r²SCAN puts the magnetic metals Cr, Fe and Co too low in energy beside many of their compounds, so one that has been made can seem unstable, most of all where that element is among its competing phases.", "In our tests r²SCAN made most magnetic metals' net moments too large, a few by over half. A weak moment can be several times too large, and even a large one may not be real."], "caution": "Some of these results are doubtful; see the notes after them.", "structure": {"cell": {"a": 5.31, "b": 3.783, "c": 7.99}, "sites": [["Fe", "4c", 0.1137, 0.25, 0.0718], ["Fe", "4c", 0.1448, 0.25, 0.738], ["Pt", "4c", 0.1204, 0.25, 0.4049]], "relaxed_in": "r²SCAN", "starting_structure": "a calculated one from the Alexandria database"}, "values": {"magnetic_order": "ferromagnetic", "kind_of_order_is_decided_in_this_method": true, "net_moment_μB_per_formula_unit": 6.34, "magnetisation_T": 1.84, "site_moments_μB": {"Fe1": 3.08, "Fe2": 3.14, "Pt": 0.38}, "spin_polarisation_at_fermi_level_percent": -50, "with_spin_orbit": {"sizes_of_spin_moments_μB": {"Fe": 3.09, "Pt": 0.38}, "net_spin_moment_μB_per_formula_unit": 6.3}, "without_it_on_the_same_k_points": {"sizes_of_spin_moments_μB": {"Fe": 3.1, "Pt": 0.38}, "net_spin_moment_μB_per_formula_unit": 6.32}, "list_of_orders": [{"order": "parallel spins", "energy_meV_per_magnetic_atom": 0}, {"order": "spins opposed in 1/4 of the Fe1–Fe1 pairs at 2.52 Å, 1/4 of the Fe1–Fe2 pairs at 2.64 Å and half of the Fe1–Fe1 pairs at 3.89 Å", "energy_meV_per_magnetic_atom": 156}, {"order": "spins opposed in none of the Fe1–Fe1 pairs at 2.52 Å, all of the Fe1–Fe2 pairs at 2.64 Å and none of the Fe1–Fe1 pairs at 3.89 Å", "energy_meV_per_magnetic_atom": 171}, {"order": "spins opposed in all of the Fe1–Fe1 pairs at 2.52 Å, none of the Fe1–Fe2 pairs at 2.64 Å and none of the Fe1–Fe1 pairs at 3.89 Å", "energy_meV_per_magnetic_atom": 178}]}, "ground_state": {"method": "r²SCAN", "program": "dft", "energy_above_hull_meV_per_atom": 37}, "notes_on_the_results": {"notes": ["By their coarse meshes of k-points, the list's energies can be several meV off.", "The polarisation is averaged over about 0.1 eV, and is negative since it favours the minority spin.", "This is the lowest state found from 19 collinear starts. The list's distances and energies, per Fe, are from rougher runs with fewer k-points, on the structure relaxed from parallel spins. With the two compared states relaxed and with the full k-points, the best other state (spins opposed in all of the Fe1–Fe1 pairs at 2.52 Å, none of Fe1–Fe2 at 2.64 Å and none of Fe1–Fe1 at 3.89 Å) lies 126 meV per Fe higher. The list leaves out further states, from +171 up.", "The best other state, which lay at +178 meV per Fe in the rougher runs, has relaxed into a structure that differs from the ground state's by a strain of up to 3.3% and shifts of up to 0.14 Å. A start with parallel spins that is relaxed from there reaches no clearly lower form."]}}